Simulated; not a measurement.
{"series": "On fluorinated α-Al₂O₃(0001), with 15.3 F per nm², a compound of Si hands one Cl to one Al atom, and leaves with one of the surface's halogen atoms", "what_changes": "the ligands that stay", "about": "These values are gathered from the members' own records, and the series may have further members that aren't given here. A pair of members is compared in the methods that have both. The methods disagree on it if two put it in opposite orders, each by more than any stated margin, and it's otherwise too close to tell if one is within that margin. Signs are counted likewise. A percentage is null where the mean size is within the margin. Agreement between methods doesn't show that they're right.", "quantities": [{"quantity": "the adsorption energy, in eV", "methods_and_checks": ["A model of a step in thermal atomic layer etching. Materials and reagents are varied systematically, so this pair needn't be a known or workable etch. A star marks what is bound to the surface. Each gas is the one written molecule, though some would condense or form dimers, as those of Al and Ga do strongly. Plane-wave PAW DFT on slabs in the DFT code, with no zero-point terms. A learned potential proposed the structures, r²SCAN+rVV10 converged them, and any other method is a single point on those. This sort missed our check against the temperatures at which chlorosilanes begin to exchange Cl for F on fluoride powders, which tests only an order. Over 14 cases, the path's highest point over the free reagent in r²SCAN+rVV10 put 16 of 22 like pairs (73%) in the measured order, where the mark was 75% and chance gives 50%. No other reagent or sort of surface was tested. Si(CH₃)₄, which doesn't react, lay above SiCl₄ on 5 of the 5 fluorides that have both values, where the mark was 5 of 6. No single step's measured barrier was found. RPBE has no dispersion term, so can put a state that dispersion binds, as it does a large adsorbed molecule, far too high. The methods' agreement is therefore also counted without it. A search with twice the effort and another seed led DFT to a highest saddle or a product over 0.1 eV lower in 8 of 28 repeated cases (by up to 1.19 eV), and to another sort of outcome in 3. On bare oxides alone, it found a lower one in 4 of 7. "], "members": [{"member": "SiCl(CH₃)₃", "note": "F* + SiCl(CH₃)₃ → Cl* + SiF(CH₃)₃. Its own record lists a doubt.", "r²SCAN+rVV10": -0.32, "HSE06-D3(BJ)": -0.43, "rev-vdW-DF2": -0.29, "RPBE": 0.17, "ωB97M-V": -0.35}, {"member": "SiCl₂(CH₃)₂", "note": "F* + SiCl₂(CH₃)₂ → Cl* + SiFCl(CH₃)₂. Its own record lists a doubt.", "r²SCAN+rVV10": -0.32, "HSE06-D3(BJ)": -0.43, "rev-vdW-DF2": -0.28, "RPBE": 0.18, "ωB97M-V": -0.35}, {"member": "SiCl₃(CH₃)", "note": "F* + SiCl₃(CH₃) → Cl* + SiFCl₂(CH₃). Its own record lists a doubt.", "r²SCAN+rVV10": -0.33, "HSE06-D3(BJ)": -0.45, "rev-vdW-DF2": -0.29, "RPBE": 0.18, "ωB97M-V": -0.36}, {"member": "SiCl₄", "note": "F* + SiCl₄ → Cl* + SiFCl₃. Its own record lists a doubt.", "r²SCAN+rVV10": -0.32, "HSE06-D3(BJ)": -0.44, "rev-vdW-DF2": -0.27, "RPBE": 0.19, "ωB97M-V": -0.35}, {"member": "SiFCl₃", "note": "F* + SiFCl₃ → Cl* + SiF₂Cl₂. Its own record lists a doubt.", "r²SCAN+rVV10": -0.3, "HSE06-D3(BJ)": -0.39, "rev-vdW-DF2": -0.25, "RPBE": 0.18, "ωB97M-V": -0.32}, {"member": "SiHCl(CH₃)₂", "note": "F* + SiHCl(CH₃)₂ → Cl* + SiHF(CH₃)₂. Its own record lists a doubt.", "r²SCAN+rVV10": -0.28, "HSE06-D3(BJ)": -0.38, "rev-vdW-DF2": -0.25, "RPBE": 0.15, "ωB97M-V": -0.31}, {"member": "SiH₂Cl₂", "note": "F* + SiH₂Cl₂ → Cl* + SiH₂FCl. Its own record lists a doubt.", "r²SCAN+rVV10": -0.27, "HSE06-D3(BJ)": -0.38, "rev-vdW-DF2": -0.24, "RPBE": 0.15, "ωB97M-V": -0.29}], "agreement": {"margin": 0.03, "all methods but RPBE": {"on_each_member's_sign": {"agree": 7, "disagree": 0}, "on_each_pair's_order": {"agree": 5, "disagree": 0, "too_close_to_tell": 16}}, "all methods": {"on_each_member's_sign": {"agree": 0, "disagree": 7}, "on_each_pair's_order": {"agree": 0, "disagree": 2, "too_close_to_tell": 19}}, "HSE06-D3(BJ) against r²SCAN+rVV10": {"on_each_member's_sign": {"agree": 7, "disagree": 0}, "on_each_pair's_order": {"agree": 8, "disagree": 0, "too_close_to_tell": 13}, "mean_difference": -0.109, "mean_absolute_difference_as_percent_of_the_mean_size": 35.5, "mean_absolute_difference_in_changes_between_members_as_percent_of_their_mean_size": null}, "rev-vdW-DF2 against r²SCAN+rVV10": {"on_each_member's_sign": {"agree": 7, "disagree": 0}, "on_each_pair's_order": {"agree": 5, "disagree": 0, "too_close_to_tell": 16}, "mean_difference": 0.0386, "mean_absolute_difference_as_percent_of_the_mean_size": 12.6, "mean_absolute_difference_in_changes_between_members_as_percent_of_their_mean_size": null}, "ωB97M-V against r²SCAN+rVV10": {"on_each_member's_sign": {"agree": 7, "disagree": 0}, "on_each_pair's_order": {"agree": 8, "disagree": 0, "too_close_to_tell": 13}, "mean_difference": -0.0271, "mean_absolute_difference_as_percent_of_the_mean_size": 8.9, "mean_absolute_difference_in_changes_between_members_as_percent_of_their_mean_size": null}, "RPBE against r²SCAN+rVV10": {"on_each_member's_sign": {"agree": 0, "disagree": 7}, "on_each_pair's_order": {"agree": 0, "disagree": 2, "too_close_to_tell": 19}, "mean_difference": 0.477, "mean_absolute_difference_as_percent_of_the_mean_size": 156.1, "mean_absolute_difference_in_changes_between_members_as_percent_of_their_mean_size": null}}}, {"quantity": "the reaction energy, in eV", "methods_and_checks": ["A model of a step in thermal atomic layer etching. Materials and reagents are varied systematically, so this pair needn't be a known or workable etch. A star marks what is bound to the surface. Each gas is the one written molecule, though some would condense or form dimers, as those of Al and Ga do strongly. Plane-wave PAW DFT on slabs in the DFT code, with no zero-point terms. A learned potential proposed the structures, r²SCAN+rVV10 converged them, and any other method is a single point on those. This sort missed our check against the temperatures at which chlorosilanes begin to exchange Cl for F on fluoride powders, which tests only an order. Over 14 cases, the path's highest point over the free reagent in r²SCAN+rVV10 put 16 of 22 like pairs (73%) in the measured order, where the mark was 75% and chance gives 50%. No other reagent or sort of surface was tested. Si(CH₃)₄, which doesn't react, lay above SiCl₄ on 5 of the 5 fluorides that have both values, where the mark was 5 of 6. No single step's measured barrier was found. RPBE has no dispersion term, so can put a state that dispersion binds, as it does a large adsorbed molecule, far too high. The methods' agreement is therefore also counted without it. A search with twice the effort and another seed led DFT to a highest saddle or a product over 0.1 eV lower in 8 of 28 repeated cases (by up to 1.19 eV), and to another sort of outcome in 3. On bare oxides alone, it found a lower one in 4 of 7. "], "members": [{"member": "SiCl(CH₃)₃", "note": "F* + SiCl(CH₃)₃ → Cl* + SiF(CH₃)₃. The surface after is in the lowest form that was found with the ligand on that atom, and not the path's own. Its own record lists a doubt.", "r²SCAN+rVV10": 0.75, "rev-vdW-DF2": 0.74, "RPBE": 0.95, "HSE06-D3(BJ)": 0.65, "ωB97M-V": 0.69}, {"member": "SiCl₂(CH₃)₂", "note": "F* + SiCl₂(CH₃)₂ → Cl* + SiFCl(CH₃)₂. The surface after is in the lowest form that was found with the ligand on that atom, and not the path's own. Its own record lists a doubt.", "r²SCAN+rVV10": 0.68, "rev-vdW-DF2": 0.68, "RPBE": 0.89, "HSE06-D3(BJ)": 0.58, "ωB97M-V": 0.61}, {"member": "SiCl₃(CH₃)", "note": "F* + SiCl₃(CH₃) → Cl* + SiFCl₂(CH₃). The surface after is in the lowest form that was found with the ligand on that atom, and not the path's own. Its own record lists a doubt.", "r²SCAN+rVV10": 0.63, "rev-vdW-DF2": 0.64, "RPBE": 0.85, "HSE06-D3(BJ)": 0.53, "ωB97M-V": 0.57}, {"member": "SiCl₄", "note": "F* + SiCl₄ → Cl* + SiFCl₃. The surface after is in the lowest form that was found with the ligand on that atom, and not the path's own. Its own record lists a doubt.", "r²SCAN+rVV10": 0.61, "rev-vdW-DF2": 0.62, "RPBE": 0.83, "HSE06-D3(BJ)": 0.52, "ωB97M-V": 0.55}, {"member": "SiFCl₃", "note": "F* + SiFCl₃ → Cl* + SiF₂Cl₂. The surface after is in the lowest form that was found with the ligand on that atom, and not the path's own. Its own record lists a doubt.", "r²SCAN+rVV10": 0.6, "rev-vdW-DF2": 0.61, "RPBE": 0.83, "HSE06-D3(BJ)": 0.49, "ωB97M-V": 0.53}, {"member": "SiHCl(CH₃)₂", "note": "F* + SiHCl(CH₃)₂ → Cl* + SiHF(CH₃)₂. The surface after is in the lowest form that was found with the ligand on that atom, and not the path's own. Its own record lists a doubt.", "r²SCAN+rVV10": 0.76, "rev-vdW-DF2": 0.74, "RPBE": 0.96, "HSE06-D3(BJ)": 0.65, "ωB97M-V": 0.69}, {"member": "SiH₂Cl₂", "note": "F* + SiH₂Cl₂ → Cl* + SiH₂FCl. The surface after is in the lowest form that was found with the ligand on that atom, and not the path's own. Its own record lists a doubt.", "r²SCAN+rVV10": 0.7, "rev-vdW-DF2": 0.68, "RPBE": 0.92, "HSE06-D3(BJ)": 0.59, "ωB97M-V": 0.62}], "agreement": {"margin": 0.03, "all methods but RPBE": {"on_each_member's_sign": {"agree": 7, "disagree": 0}, "on_each_pair's_order": {"agree": 16, "disagree": 0, "too_close_to_tell": 5}}, "all methods": {"on_each_member's_sign": {"agree": 7, "disagree": 0}, "on_each_pair's_order": {"agree": 15, "disagree": 0, "too_close_to_tell": 6}}, "rev-vdW-DF2 against r²SCAN+rVV10": {"on_each_member's_sign": {"agree": 7, "disagree": 0}, "on_each_pair's_order": {"agree": 16, "disagree": 0, "too_close_to_tell": 5}, "mean_difference": -0.00286, "mean_absolute_difference_as_percent_of_the_mean_size": 1.7, "mean_absolute_difference_in_changes_between_members_as_percent_of_their_mean_size": 20.5}, "HSE06-D3(BJ) against r²SCAN+rVV10": {"on_each_member's_sign": {"agree": 7, "disagree": 0}, "on_each_pair's_order": {"agree": 16, "disagree": 0, "too_close_to_tell": 5}, "mean_difference": -0.103, "mean_absolute_difference_as_percent_of_the_mean_size": 15.2, "mean_absolute_difference_in_changes_between_members_as_percent_of_their_mean_size": 10.8}, "ωB97M-V against r²SCAN+rVV10": {"on_each_member's_sign": {"agree": 7, "disagree": 0}, "on_each_pair's_order": {"agree": 16, "disagree": 0, "too_close_to_tell": 5}, "mean_difference": -0.0671, "mean_absolute_difference_as_percent_of_the_mean_size": 9.9, "mean_absolute_difference_in_changes_between_members_as_percent_of_their_mean_size": 10.8}, "RPBE against r²SCAN+rVV10": {"on_each_member's_sign": {"agree": 7, "disagree": 0}, "on_each_pair's_order": {"agree": 15, "disagree": 0, "too_close_to_tell": 6}, "mean_difference": 0.214, "mean_absolute_difference_as_percent_of_the_mean_size": 31.7, "mean_absolute_difference_in_changes_between_members_as_percent_of_their_mean_size": 16.9}}}]}